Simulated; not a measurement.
{"film": "hydrogenated amorphous silicon, with 10% H", "guest": "Ge", "charge": "0", "method": "Plane-wave PAW DFT in our DFT code, at Γ, in fixed periodic cells with one added atom of the guest. Many starts were proposed by a learned potential, and r²SCAN found every structure here, with a cutoff of 330 eV, coarse grids and a held total spin. Energies are single points at those structures, with a free spin and the program's search for lower electronic states, in r²SCAN, r²SCAN+rVV10 and PBEsol at 570 eV, and in HSE06 and DD-PBE0 at 510 eV. (The cutoffs are smooth, and the program's warnings quote their upper ends, 10% higher.) Another method may prefer another site, spin or path than r²SCAN's. DD-PBE0 is PBE0 with 1/ε∞ of exact exchange, here 0.09. A full shell with a wide gap was tested for a magnetic state only in r²SCAN. There is no spin–orbit coupling, and no thermal or zero-point term. A cell's highest filled and lowest empty Kohn–Sham levels are given where they lie at the guest, shifted for its images, which can put them outside the gap.", "cells": "The film is modelled by 6 periodic cells, with no surface, which were chosen from 20 for a low energy, a wide gap and few dangling bonds. First learned NEP potentials quenched them from the melt at a median rate of about 20 K/ps and a chosen density, with springs against gas molecules, and the learned PET-MAD-S 1.6 annealed those. r²SCAN, in an earlier build of our DFT code, then aged each by keeping whichever of over 100 local disturbances lowered it, and r²SCAN+rVV10 relaxed it to zero stress. This record uses 3 of them.", "check_against_measurements": "This has only loose comparisons, with trap-limited diffusion in amorphous silicon without hydrogen. r²SCAN's barriers of Cu⁺, Ag⁺ and Li⁺ are 9%, 27% and 41% under those, and neutral Au's is 29% over. In the method's main check, which it missed, singly charged ions' barriers in SiO₂ and As₂Se₃ were about a quarter too low.", "known_errors": "Cells' barriers scatter by a median 21% of their mean. A missed chain leaves a barrier too high, and a missed site too low. Searched twice as hard from another seed, 11 barriers under 2.8 eV moved by a mean of 7% (37% at worst). Higher ones are usually too high: 11 moved by a mean of 12% (39% at worst), mostly downwards. The RPA, at r²SCAN's structures, differed from 113 full shells' barriers by a mean of 4%, and VASP's r²SCAN from 14 barriers by 1%. In cells four times as large, 9 barriers at charge +1 moved by a mean of 1.4%, and 3 other saddles weren't found again. Real films have rarer and deeper traps, and other defects, than a few small cells do.", "film_alone": {"atoms_in_a_cell": {"H": 12, "Si": 108}, "density_g_per_cm3": 2.16, "r²SCAN_permittivity_at_Γ_as_a_median_of_three_cells": {"static": 11.52, "optical": 11.04}, "gap_at_Γ_eV": {"r²SCAN": 1.27, "r²SCAN+rVV10": 1.26, "PBEsol": 1.04, "HSE06": 1.65, "DD-PBE0": 1.51}}, "definitions": "A cell's barrier is the highest top on the lowest chain of hops found that takes the guest from its lowest site to a site at least 10 Å away, and counts from the lowest site. The search, in r²SCAN, pulled the guest from the low sites in many directions, ran elastic bands between some of them, converged the saddles that mattered, and relaxed to both sides of each. The other methods were run only at the first site and r²SCAN's one or two highest tops, so they can miss their own highest. It's that atom's own barrier, with no field and no other defect. The charge is the whole cell's, and the barrier has no correction for its images. The film's strain energy is that of its atoms as they stand, with the guest taken away, over the untouched film. Its lasting change compares the last site with the first, each emptied and relaxed. Two of the film's atoms count as bonded up to 0.33 Å over their covalent radii's sum, unless both are Si, Ge, B or P and they share two or more N, O or C neighbours. A bond is listed as broken or made only if their distance also changes by over 0.5 Å, and a metal's contacts with metals, Si or Ge aren't listed.", "this_charge's_mean_energy_over_the_stablest_at_mid-gap_eV": {"r²SCAN": 0.0, "HSE06": 0.0}, "methods_spread_percent_of_r²SCAN's": 16, "methods_agree_on_the_cells'_order": true, "rates": {"about": "log₁₀ of the rate a second of such a move, from each method's mean barrier, with an assumed prefactor of 10¹³ a second, no field, and the film and the charge unchanged. An error of 0.2 eV is 1.5 powers of ten at 400 °C.", "100 °C": {"r²SCAN": -20.5, "r²SCAN+rVV10": -20.2, "PBEsol": -16.2, "HSE06": -21.4, "DD-PBE0": -19.1, "r²SCAN's_slowest_and_fastest_cells": [-28.9, -13.4]}, "400 °C": {"r²SCAN": -5.6, "r²SCAN+rVV10": -5.4, "PBEsol": -3.2, "HSE06": -6.1, "DD-PBE0": -4.8, "r²SCAN's_slowest_and_fastest_cells": [-10.2, -1.7]}}, "by_cell": {"cell 1": {"search": "4 paths that a learned potential proposed, 243 pulls (81 of them drawing together atoms of the film that had lost a bond) and 18 bands met 142 sites and 1 converged saddles, in 21,299 force calls, of which the last 5,139 gained little or nothing.", "r²SCAN": {"lowest_site": {"film's_bonds_changed": {"broken": {"Si–Si": 3}, "made": {"Si–Si": 1}}, "neighbours_Å": "Si 2.35, Si 2.37, Si 2.39", "cell's_moment_μB": 0, "film's_strain_energy_eV": 1.77, "atoms_within_3.6_Å_of_the_guest_xyz": "Si -0.16 -2.34 -0.14; Si -0.15 1.30 -1.98; Si -0.80 0.42 2.21; Si 1.48 0.09 2.80; Si -0.20 3.20 -0.66; Si 3.19 0.39 1.15; Si 3.31 -1.29 -0.52"}, "highest_top": {"distance_from_the_lowest_site_Å": 9.1, "film's_bonds_changed_since_then": {"broken": {"Si–Si": 1}, "made": {"Si–Si": 3}}, "neighbours_Å": "Si 2.48, Si 2.60, Si 2.78, Si 2.87", "cell's_moment_μB": 0, "film's_strain_energy_eV": 0.59, "atoms_within_3.6_Å_of_the_guest_xyz": "Si 1.57 -1.52 -1.17; Si 1.72 1.88 -0.54; Si -0.66 -2.56 -0.87; Si 1.04 -1.02 2.47; H -1.79 2.23 0.23; Si 1.48 0.42 -2.52; Si 2.69 -1.24 0.80; Si -2.95 1.39 0.62; H -2.14 1.43 -2.11; Si 1.20 2.68 1.65; Si -1.19 -1.53 2.76"}, "hops": [{"top_eV": 2.23, "top_is": "the highest point of a pull or a band, as no saddle converged", "neighbours_at_the_top_Å": "Si 2.38, Si 2.40, Si 2.57, Si 2.63, Si 2.76", "next_site_eV": 1.77, "neighbours_there_Å": "Si 2.31, Si 2.36, Si 2.49, Si 2.52", "guest_moves_Å": 1.7, "film's_largest_move_Å": 2.1, "lesser_sites_passed": 1}, {"top_eV": 2.17, "top_is": "the highest point of a pull or a band, as no saddle converged", "neighbours_at_the_top_Å": "Si 2.34, Si 2.36, Si 2.39, Si 2.81", "next_site_eV": 0.18, "neighbours_there_Å": "Si 2.34, Si 2.34, Si 2.39, Si 2.41", "guest_moves_Å": 1.0, "film's_largest_move_Å": 2.1}, {"top_eV": 2.27, "top_is": "the highest point of a pull or a band, as no saddle converged", "neighbours_at_the_top_Å": "Si 2.45, Si 2.59, Si 2.63, Si 2.83", "next_site_eV": 1.53, "neighbours_there_Å": "Si 2.40, Si 2.46, Si 2.73, Si 2.81", "guest_moves_Å": 2.5, "film's_largest_move_Å": 1.9, "lesser_sites_passed": 2}, {"top_eV": 2.32, "top_is": "the highest point of a pull or a band, as no saddle converged", "neighbours_at_the_top_Å": "Si 2.30, Si 2.34, Si 2.44", "next_site_eV": 1.67, "neighbours_there_Å": "Si 2.31, Si 2.38, Si 2.55", "guest_moves_Å": 3.1, "film's_largest_move_Å": 0.8, "lesser_sites_passed": 1}, {"top_eV": 2.27, "top_is": "the highest point of a pull or a band, as no saddle converged", "neighbours_at_the_top_Å": "Si 2.33, Si 2.38", "next_site_eV": 1.5, "neighbours_there_Å": "Si 2.34, Si 2.44, Si 2.49", "guest_moves_Å": 1.6, "film's_largest_move_Å": 1.6}, {"top_eV": 2.38, "top_is": "the highest point of a pull or a band, as no saddle converged", "neighbours_at_the_top_Å": "Si 2.48, Si 2.60, Si 2.78, Si 2.87", "next_site_eV": 2.16, "neighbours_there_Å": "Si 2.43, Si 2.54, Si 2.58, Si 2.59", "guest_moves_Å": 2.2, "film's_largest_move_Å": 1.4, "lesser_sites_passed": 1}], "film's_bonds_changed_at_the_end": {"broken": {"Si–Si": 2}, "made": {"Si–Si": 3}}, "lasting_change_in_the_film_eV": -0.74}}, "cell 2": {"search": "6 paths that a learned potential proposed, 139 pulls (43 of them drawing together atoms of the film that had lost a bond) and 11 bands met 119 sites and 1 converged saddles, in 13,492 force calls, of which the last 4,722 gained little or nothing.", "r²SCAN": {"lowest_site": {"film's_bonds_changed": {"broken": {"Si–H": 1, "Si–Si": 1}}, "neighbours_Å": "H 1.53, Si 2.32, Si 2.34, Si 2.36", "cell's_moment_μB": 0, "film's_strain_energy_eV": 5.18, "atoms_within_3.6_Å_of_the_guest_xyz": "H -0.92 -0.14 -1.21; Si 1.24 1.94 -0.25; Si -1.32 0.02 1.93; Si 1.80 -1.40 0.60; H -0.27 -1.95 -1.60; H -1.91 -2.13 0.02; H 0.42 3.12 -0.59; Si -2.27 2.14 1.68"}, "highest_top": {"distance_from_the_lowest_site_Å": 6.9, "film's_bonds_changed_since_then": {"broken": {"Si–Si": 4}, "made": {"Si–H": 1, "Si–Si": 2}}, "neighbours_Å": "Si 2.29, Si 2.36, Si 2.38, Si 2.43", "cell's_moment_μB": 0.0, "guest's_Hirshfeld_moment_μB": 0.02, "film's_strain_energy_eV": 4.73, "atoms_within_3.6_Å_of_the_guest_xyz": "Si 1.84 0.70 1.16; Si -1.35 -1.48 1.24; Si -0.05 -0.54 -2.32; Si -0.13 2.41 0.29; Si 1.95 -2.44 -0.21; H -1.01 -1.31 2.67; Si -0.19 -3.29 0.11; Si -2.28 -1.27 -2.05; Si -3.25 -0.82 0.04; H 1.34 -1.69 2.68; Si 1.27 1.24 -3.10"}, "hops": [{"top_eV": 1.8, "top_is": "the highest point of a pull or a band, as no saddle converged", "neighbours_at_the_top_Å": "H 1.61, Si 2.52", "next_site_eV": 1.24, "neighbours_there_Å": "Si 2.45, Si 2.56, Si 2.62, Si 2.66", "guest_moves_Å": 3.5, "film's_largest_move_Å": 2.0, "lesser_sites_passed": 4}, {"top_eV": 1.93, "neighbours_at_the_top_Å": "H 1.90, Si 2.66, Si 2.84, Si 2.86", "next_site_eV": 1.01, "neighbours_there_Å": "H 1.59, Si 2.44", "guest_moves_Å": 1.8, "film's_largest_move_Å": 2.3}, {"top_eV": 1.89, "top_is": "the highest point of a pull or a band, as no saddle converged", "neighbours_at_the_top_Å": "H 1.82, Si 2.81, Si 2.85", "next_site_eV": 0.99, "neighbours_there_Å": "Si 2.36, Si 2.36, Si 2.64", "guest_moves_Å": 3.6, "film's_largest_move_Å": 2.5, "lesser_sites_passed": 2}, {"top_eV": 1.69, "top_is": "the highest point of a pull or a band, as no saddle converged", "neighbours_at_the_top_Å": "H 1.70, Si 2.36, Si 2.39, Si 2.65, Si 2.83", "next_site_eV": 0.28, "neighbours_there_Å": "Si 2.37, Si 2.39, Si 2.39, Si 2.39", "guest_moves_Å": 2.7, "film's_largest_move_Å": 2.0, "lesser_sites_passed": 3}, {"top_eV": 1.96, "top_is": "the highest point of a pull or a band, as no saddle converged", "neighbours_at_the_top_Å": "Si 2.29, Si 2.36, Si 2.38, Si 2.43", "next_site_eV": 0.48, "neighbours_there_Å": "Si 2.43, Si 2.50, Si 2.73", "guest_moves_Å": 4.2, "film's_largest_move_Å": 2.2, "lesser_sites_passed": 4}, {"top_eV": 1.25, "top_is": "the highest point of a pull or a band, as no saddle converged", "neighbours_at_the_top_Å": "Si 2.52, Si 2.55, Si 2.78", "next_site_eV": 0.73, "neighbours_there_Å": "Si 2.43, Si 2.52, Si 2.71, Si 2.74", "guest_moves_Å": 1.7, "film's_largest_move_Å": 1.1, "lesser_sites_passed": 1}], "film's_bonds_changed_at_the_end": {"broken": {"Si–Si": 1}, "made": {"Si–H": 1, "Si–Si": 1}}, "lasting_change_in_the_film_eV": -0.09}}, "cell 3": {"search": "5 paths that a learned potential proposed, 400 pulls (131 of them drawing together atoms of the film that had lost a bond) and 23 bands met 225 sites and 1 converged saddles, in 30,392 force calls, of which the last 8,421 gained little or nothing.", "r²SCAN": {"lowest_site": {"film's_bonds_changed": {"broken": {"Si–H": 1, "Si–Si": 6}, "made": {"Si–H": 1, "Si–Si": 4}}, "neighbours_Å": "Si 2.32, Si 2.36, Si 2.42, Si 2.47", "cell's_moment_μB": 0, "film's_strain_energy_eV": 2.09, "atoms_within_3.6_Å_of_the_guest_xyz": "Si -0.07 -2.32 -0.13; Si 0.46 1.00 -2.09; Si -2.03 1.10 0.72; Si 1.46 -0.13 1.99; H -0.54 2.09 -1.91; H -1.02 -2.91 -1.12; Si -0.33 -0.98 3.25; Si 2.52 1.93 -1.53; Si -0.70 -2.90 2.01"}, "highest_top": {"distance_from_the_lowest_site_Å": 7.0, "film's_bonds_changed_since_then": {"broken": {"Si–H": 1, "Si–Si": 4}, "made": {"Si–H": 1, "Si–Si": 4}}, "neighbours_Å": "Si 2.29, Si 2.32, Si 2.35, Si 2.46", "cell's_moment_μB": 0, "film's_strain_energy_eV": 2.73, "atoms_within_3.6_Å_of_the_guest_xyz": "Si 0.99 0.91 -1.86; Si -1.85 0.13 1.39; Si 0.33 -2.27 0.53; Si -0.63 2.07 1.18; Si 2.63 -0.76 -1.86; Si 1.32 2.42 2.27"}, "hops": [{"top_eV": 2.9, "top_is": "the highest point of a pull or a band, as no saddle converged", "neighbours_at_the_top_Å": "Si 2.37, Si 2.44, Si 2.50, Si 2.51, Si 2.72", "next_site_eV": 0.86, "neighbours_there_Å": "Si 2.35, Si 2.37, Si 2.46, Si 2.50", "guest_moves_Å": 0.2, "film's_largest_move_Å": 1.3, "lesser_sites_passed": 2}, {"top_eV": 2.94, "top_is": "the highest point of a pull or a band, as no saddle converged", "neighbours_at_the_top_Å": "Si 2.33, Si 2.38, Si 2.43", "next_site_eV": 1.94, "neighbours_there_Å": "Si 2.26, Si 2.37, Si 2.38, Si 2.57", "guest_moves_Å": 1.4, "film's_largest_move_Å": 2.1}, {"top_eV": 2.9, "top_is": "the highest point of a pull or a band, as no saddle converged", "neighbours_at_the_top_Å": "Si 2.38, Si 2.45, Si 2.55, Si 2.56, Si 2.57", "next_site_eV": 2.09, "neighbours_there_Å": "Si 2.46, Si 2.61, Si 2.67, Si 2.74, Si 2.77, Si 2.81", "guest_moves_Å": 1.8, "film's_largest_move_Å": 1.0}, {"top_eV": 3.05, "neighbours_at_the_top_Å": "Si 2.48, Si 2.50, Si 2.58, Si 2.60, Si 2.64, Si 2.68", "next_site_eV": 1.68, "neighbours_there_Å": "Si 2.33, Si 2.38, Si 2.42", "guest_moves_Å": 4.0, "film's_largest_move_Å": 1.0, "lesser_sites_passed": 2}, {"top_eV": 2.81, "top_is": "the highest point of a pull or a band, as no saddle converged", "neighbours_at_the_top_Å": "Si 2.55, Si 2.64, Si 2.67, Si 2.84, Si 2.85, Si 2.87", "next_site_eV": 2.16, "neighbours_there_Å": "Si 2.35, Si 2.37, Si 2.73, Si 2.77", "guest_moves_Å": 3.4, "film's_largest_move_Å": 0.7}, {"top_eV": 3.1, "top_is": "the highest point of a pull or a band, as no saddle converged", "neighbours_at_the_top_Å": "Si 2.29, Si 2.32, Si 2.35, Si 2.46", "next_site_eV": 2.31, "neighbours_there_Å": "Si 2.37, Si 2.38, Si 2.38, Si 2.42", "guest_moves_Å": 4.9, "film's_largest_move_Å": 1.9, "lesser_sites_passed": 2}], "film's_bonds_changed_at_the_end": {"broken": {"Si–H": 1, "Si–Si": 4}, "made": {"Si–H": 1, "Si–Si": 4}}, "lasting_change_in_the_film_eV": -1.29}}}, "doubts": ["Some of these results are doubtful; see the notes after them."], "notes_on_the_results": {"doubts": ["The highest top in cell 1 is the highest point of a pull or a band, as no saddle converged, so it's rough.", "At the highest top in cell 2, the state in r²SCAN, r²SCAN+rVV10 and HSE06 has opposite spins on different atoms, but the structure was found without spin.", "At the highest top in cell 2, the program questions the state or energy in HSE06 and DD-PBE0 (gap_may_close).", "The highest top in cell 2 is the highest point of a pull or a band, as no saddle converged, so it's rough.", "The highest top in cell 3 is the highest point of a pull or a band, as no saddle converged, so it's rough."]}, "run_times": ["further relaxations at one charge, in r²SCAN at the searches' cutoff, in our DFT code, 3 runs (121 atoms): 3,383 to 9,794 s each on 8 vCPUs (Intel Xeon).", "a stretch of the search for hops, in r²SCAN at the searches' cutoff, in our DFT code, 14 runs (121 atoms): 2,492 to 9,372 s each on 16 vCPUs (AMD EPYC, AMD EPYC 9755, Intel Xeon, Intel Xeon 6975P-C).", "searches for saddles and their ends with a learned potential, and not DFT, 6 runs (121 atoms): 250 to 589 s each on one shared H100.", "saddles from proposed paths, in r²SCAN at the searches' cutoff, in our DFT code, 3 runs (121 atoms): 10,968 to 23,151 s each on 8 vCPUs (AMD EPYC, AMD EPYC 9755, Intel Xeon).", "a stretch of the search for hops, in r²SCAN at the searches' cutoff, in our DFT code, 3 runs (121 atoms): 230 to 383 s each on one H100.", "single points in r²SCAN, with the search for lower states, in our DFT code, 12 runs (120 to 121 atoms): 75 to 1,226 s each on 8 vCPUs (AMD EPYC 9755, Intel Xeon 6975P-C).", "single points in r²SCAN, then r²SCAN+rVV10, then PBEsol, with the search for lower states, in our DFT code, 9 runs (121 atoms): 145 to 630 s each on 8 vCPUs (AMD EPYC 9755, Intel Xeon 6975P-C).", "single points in HSE06, then DD-PBE0, with the search for lower states, in our DFT code, 9 runs (121 atoms): 25 to 40 s each on one H100.", "relaxations of the film with the guest taken out, in r²SCAN at the searches' cutoff, in our DFT code, 3 runs (120 atoms): 1,006 to 1,975 s each on 4 vCPUs (AMD EPYC 9755)."]}